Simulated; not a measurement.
{"formula": "GaSeF", "space_group": "Pnnm", "property": "infrared spectrum", "method": {"name": "r²SCAN+rVV10, from the harmonic vibrations at Γ and the Born charges, with the response to a field in r²SCAN", "program": "dft", "known_error": "In our tests of r²SCAN on 200 measured infrared and Raman lines of 41 crystals, half of the frequencies were within 1.6% and nine in ten within 7%, soft ones worst, but no intensity was compared with a measurement."}, "notes": ["By symmetry, the optical modes are 6Ag + 6B1g + 3B2g + 3B3g, seen in Raman spectra alone; 2B1u + 5B2u + 5B3u, seen in infrared spectra alone; and 3Au, seen in neither.", "Only a few kinds of bond are examined in naming a mode's motion, so it may also stretch others.", "The lines are at their harmonic, transverse frequencies. Stability away from Γ wasn't calculated. Intensities are areas, averaged over directions and for a mole of the formula as it's written. A relative one has the largest as 100, and is null where symmetry forbids the line. Brackets give the direction of the field that is absorbed. Only the main shares of the kinetic energy are given.", "The remaining notes are on the crystal's structure and ground state.", "The gap in r²SCAN+rVV10 is typically 20 to 30% too narrow, by our tests."], "structure": {"cell": {"a": 5.15, "b": 11.728, "c": 3.801}, "sites": [["Ga", "4g", 0.0412, 0.1736, 0], ["Se", "4g", 0.1777, 0.6422, 0], ["F", "4g", 0.2138, 0.9288, 0]], "relaxed_in": "r²SCAN+rVV10", "starting_structure": "a calculated one from the Alexandria database"}, "values": {"infrared_active_lines": 12, "strongest_line_cm-1": 237, "its_intensity_km_per_mol": 153, "total_intensity_km_per_mol": 683, "highest_polar_longitudinal_frequency_cm-1": 640, "lines": [{"frequency_cm-1": 38, "symmetry": "Ag", "relative_intensity": null, "raman_active": true, "kinetic_energy": "Se 51%, Ga 43%"}, {"frequency_cm-1": 38, "symmetry": "B2g", "relative_intensity": null, "raman_active": true, "kinetic_energy": "Se 50%, Ga 46%"}, {"frequency_cm-1": 62, "symmetry": "B1g", "relative_intensity": null, "raman_active": true, "kinetic_energy": "Se 50%, Ga 43%"}, {"frequency_cm-1": 78, "symmetry": "Au", "relative_intensity": null, "raman_active": false, "kinetic_energy": "Ga 43%, Se 39%, F 19%", "motion": "shifts GaF groups"}, {"frequency_cm-1": 81, "symmetry": "Ag", "relative_intensity": null, "raman_active": true, "kinetic_energy": "Ga 55%, Se 27%, F 17%", "motion": "shifts GaF groups"}, {"frequency_cm-1": 83, "symmetry": "B3g", "relative_intensity": null, "raman_active": true, "kinetic_energy": "Ga 45%, Se 38%, F 18%", "motion": "shifts GaF groups"}, {"frequency_cm-1": 94, "symmetry": "B2u (∥ b)", "relative_intensity": 12, "raman_active": false, "kinetic_energy": "F 58%, Ga 23%, Se 19%"}, {"frequency_cm-1": 97, "symmetry": "B3u (∥ a)", "relative_intensity": 1, "raman_active": false, "kinetic_energy": "Ga 64%, Se 24%", "motion": "shifts GaF groups"}, {"frequency_cm-1": 114, "symmetry": "B2g", "relative_intensity": null, "raman_active": true, "kinetic_energy": "F 95%", "motion": "turns GaF groups"}, {"frequency_cm-1": 120, "symmetry": "B3g", "relative_intensity": null, "raman_active": true, "kinetic_energy": "F 82%", "motion": "turns GaF groups"}, {"frequency_cm-1": 129, "symmetry": "B1g", "relative_intensity": null, "raman_active": true, "kinetic_energy": "Se 51%, Ga 39%"}, {"frequency_cm-1": 131, "symmetry": "Au", "relative_intensity": null, "raman_active": false, "kinetic_energy": "F 80%, Ga 15%", "motion": "turns GaF groups"}, {"frequency_cm-1": 131, "symmetry": "B1u (∥ c)", "relative_intensity": 54, "raman_active": false, "kinetic_energy": "F 88%", "motion": "turns GaF groups"}, {"frequency_cm-1": 143, "symmetry": "B2u (∥ b)", "relative_intensity": 29, "raman_active": false, "kinetic_energy": "F 44%, Se 35%, Ga 22%"}, {"frequency_cm-1": 146, "symmetry": "B3u (∥ a)", "relative_intensity": 41, "raman_active": false, "kinetic_energy": "F 87%", "motion": "turns GaF groups"}, {"frequency_cm-1": 186, "symmetry": "B3u (∥ a)", "relative_intensity": 2, "raman_active": false, "kinetic_energy": "Se 77%, Ga 16%"}, {"frequency_cm-1": 190, "symmetry": "Ag", "relative_intensity": null, "raman_active": true, "kinetic_energy": "Se 55%, Ga 25%, F 19%"}, {"frequency_cm-1": 206, "symmetry": "B1g", "relative_intensity": null, "raman_active": true, "kinetic_energy": "F 65%, Se 24%"}, {"frequency_cm-1": 214, "symmetry": "Ag", "relative_intensity": null, "raman_active": true, "kinetic_energy": "F 64%, Se 19%, Ga 17%", "motion": "turns GaF groups"}, {"frequency_cm-1": 227, "symmetry": "B2u (∥ b)", "relative_intensity": 0, "raman_active": false, "kinetic_energy": "Se 65%, Ga 28%", "motion": "stretches Ga–Se"}, {"frequency_cm-1": 234, "symmetry": "B1g", "relative_intensity": null, "raman_active": true, "kinetic_energy": "Se 47%, F 31%, Ga 22%"}, {"frequency_cm-1": 236, "symmetry": "B2g", "relative_intensity": null, "raman_active": true, "kinetic_energy": "Ga 51%, Se 49%", "motion": "stretches Ga–Se"}, {"frequency_cm-1": 237, "symmetry": "B1u (∥ c)", "relative_intensity": 100, "raman_active": false, "kinetic_energy": "Ga 50%, Se 49%", "motion": "stretches Ga–Se"}, {"frequency_cm-1": 237, "symmetry": "B3g", "relative_intensity": null, "raman_active": true, "kinetic_energy": "Se 57%, Ga 43%", "motion": "stretches Ga–Se"}, {"frequency_cm-1": 239, "symmetry": "Au", "relative_intensity": null, "raman_active": false, "kinetic_energy": "Se 57%, Ga 42%", "motion": "stretches Ga–Se"}, {"frequency_cm-1": 245, "symmetry": "B3u (∥ a)", "relative_intensity": 47, "raman_active": false, "kinetic_energy": "Ga 49%, Se 49%", "motion": "stretches Ga–Se"}, {"frequency_cm-1": 247, "symmetry": "Ag", "relative_intensity": null, "raman_active": true, "kinetic_energy": "Se 48%, Ga 38%", "motion": "stretches Ga–Se"}, {"frequency_cm-1": 270, "symmetry": "B2u (∥ b)", "relative_intensity": 13, "raman_active": false, "kinetic_energy": "Ga 64%, Se 34%", "motion": "shifts GaF groups"}, {"frequency_cm-1": 285, "symmetry": "B1g", "relative_intensity": null, "raman_active": true, "kinetic_energy": "Ga 64%, Se 29%", "motion": "stretches Ga–Se"}, {"frequency_cm-1": 601, "symmetry": "B2u (∥ b)", "relative_intensity": 78, "raman_active": false, "kinetic_energy": "F 79%, Ga 21%", "motion": "stretches Ga–F"}, {"frequency_cm-1": 604, "symmetry": "Ag", "relative_intensity": null, "raman_active": true, "kinetic_energy": "F 79%, Ga 21%", "motion": "stretches Ga–F"}, {"frequency_cm-1": 609, "symmetry": "B1g", "relative_intensity": null, "raman_active": true, "kinetic_energy": "F 79%, Ga 21%", "motion": "stretches Ga–F"}, {"frequency_cm-1": 622, "symmetry": "B3u (∥ a)", "relative_intensity": 71, "raman_active": false, "kinetic_energy": "F 80%, Ga 20%", "motion": "stretches Ga–F"}]}, "ground_state": {"method": "r²SCAN+rVV10", "program": "dft", "energy_above_hull_meV_per_atom": 99, "magnetic_order": "none"}, "notes_on_the_results": {"notes": ["The Born charges, as means over directions and each element's atoms, are 2.55 for Ga, −1.14 for Se and −1.41 for F. A line's dipole needn't follow from the mean Born charges, since their principal values run from 1.82 to 3.03 for Ga, from −1.96 to −0.19 for Se and from −1.90 to −1.07 for F."]}, "run_times": {"this_property": ["r²SCAN+rVV10 finite-difference Γ-point phonons with their ground state (12 atoms, 40 k-points): 53 s on 16 vCPUs (Intel Xeon).", "r²SCAN DFPT permittivity and Born charges with their ground state (12 atoms, 40 k-points, further k-points of its own for the field's response): 35 s on 16 vCPUs (Intel Xeon).", "Together these used 23 vCPU-minutes."]}}